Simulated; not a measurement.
{"formula": "Mg2BrCl3", "space_group": "R-3m", "property": "point defect", "of": {"defect": "Pm on Mg's site", "site": ["Mg", "3a", 0, 0, 0]}, "method": {"name": "r²SCAN+rVV10 supercell at one k-point, searched from several starting structures in PBEsol, corrected for its size, and set against HSE06's band edges, with the 4f electrons of Pm held in the core, as many as Pm³⁺ has", "program": "VASP 6.6.1, with our DFT code for the band edges and the permittivity, and pydefect 0.10.1 for the correction", "known_error": "This sort of defect wasn't checked systematically, but donors' levels deeper than 0.1 eV were 0.4 eV from measured ones on average, and anion vacancies' 0.6 eV; any level at which the 4f shell of Pm gains or loses an electron is missing, and so is any charge that needs one; formation energies were 0.5 eV off for Schottky and Frenkel pairs, nearly all in halides, and a like calculation of neutral oxygen vacancies was 0.8 eV off."}, "notes": ["Charges from +1 to −3 were calculated, in a supercell of 48 atoms whose images lie 10.4 Å apart. There, at one mean-value k-point, away from Γ, VASP relaxed 24 defect structures with PBEsol, and then, with r²SCAN+rVV10, the best at each charge that the defect held. A relaxation stops, often at its first step in the second functional, once it is predicted to gain under 4 meV more in the first or 8 meV in the second, and that gain is counted. One that runs out of steps may have up to 50 meV left. The size correction (after Kumagai and Oba) uses a static permittivity of 3.5 to 6.3 by axis. Of two sites it is on the one that is lowest at a charge of +1, by 0.13 eV in PBEsol. Its other charges were started only there, and on another site its levels may differ.", "Each charge's spin was chosen at a k-point that splits degenerate levels, and in PBEsol unless another came close there, so a higher one may be the true one. Only the nearest neighbours are listed, so longer bonds may be left out. HSE06 often makes so wide a gap too narrow, by a few tenths of an eV or, in the widest, by over 2 eV, so levels may lie further from one edge or both than is given, and one just inside the true gap may be missed. The edges' error also passes into the formation energies of charged states, and of those with a shallow or localised carrier.", "The remaining notes are on the crystal's structure and ground state.", "The gap of a halide in r²SCAN+rVV10 is typically 25 to 35% too narrow, by our tests."], "caution": "Some of these results are doubtful; see the notes after them.", "structure": {"cell": {"a": 7.346, "c": 18.01}, "sites": [["Mg", "3a", 0, 0, 0], ["Mg", "9e", 0.5, 0, 0], ["Br", "6c", 0, 0, 0.2459], ["Cl", "18h", 0.1657, 0.8343, 0.5921]], "relaxed_in": "r²SCAN+rVV10", "starting_structure": "a calculated one from the Alexandria database"}, "values": {"host_band_gap_eV": 6.52, "stable_charges": [1, 0, -1], "transition_levels": [{"charges": "+1/0", "above_valence_band_eV": 5.0, "below_conduction_band_eV": 1.52}, {"charges": "0/-1", "above_valence_band_eV": 6.2, "below_conduction_band_eV": 0.32}], "formation_energy_with_fermi_level_at_valence_band_top_eV": {"+1": -3.34, "0": 1.66, "-1": 7.86, "-2": 14.53}, "formation_energy_with_fermi_level_in_mid_gap_eV": -0.08, "growth_for_these_energies": {"favours_the_defect": "most", "chemical_potentials_from_elements_at_0_K_eV": {"Pm": -0.99, "Mg": 0.0}, "in_equilibrium_with": ["elemental Mg", "solid MgBr₂ from the Materials Project", "solid PmBr₃ (structure by analogy)"]}, "unpaired_electrons_outside_4f_shells": {"+1": 0, "0": 1, "-1": null}, "capture_of_a_carrier": {"charge_before": 0, "captures": "hole", "zero_phonon_line_eV": 5.0, "relaxation_energy_eV": 0.65, "mean_phonon_energy_meV": 32, "huang_rhys_factor": null, "classical_barrier_to_nonradiative_capture_eV": 7.26, "emission_peak_if_radiative_eV": 4.35, "emission_width_at_300_K_eV": 0.46}}, "ground_state": {"method": "r²SCAN+rVV10", "program": "our DFT code", "energy_above_hull_meV_per_atom": 5, "magnetic_order": "none"}, "notes_on_the_results": {"notes": ["Aligned by the mean electrostatic potential, HSE06's valence-band top lies 0.54 eV below r²SCAN+rVV10's, and its conduction-band bottom 0.04 eV above r²SCAN+rVV10's, whose gap is 5.94 eV with the supercell's settings. Unless it is said below, a deep level stays put while those edges move, so its depth changes by that edge's shift.", "At a charge of +1, it has 6 Cl at 2.68 to 2.81 Å, where Mg had 6 Cl at 2.52 Å, and lies 0.7 Å off the site. At a charge of 0, with one unpaired electron and 96% of the atoms' spin on one Pm, it has 6 Cl at 2.78 Å, where Mg had 6 Cl at 2.52 Å. At a charge of −1, with two unpaired electrons and 77% of the atoms' spin on one Pm, it has 6 Cl at 2.81 to 2.92 Å and 1 Mg at 3.14 Å, where Mg had 6 Cl at 2.52 Å, and lies 0.3 Å off the site.", "These energies put the crystal 5 meV per atom above its competing phases of other formulas, which is within the functional's error, so it is taken as level with them, which narrows the chemical potentials' range or fixes them.", "At a charge of 0 the defect can capture a hole from the valence-band top, which frees 5.00 eV. The atoms then move, by 8.9 amu^½ Å in mass-weighted distance, and give 0.65 eV to phonons, so the emission peaks at 4.35 eV. Of that relaxation, 0.31 eV is the correction for the cell's size, mostly for the ions' polarisation beyond it. The motion and its forces are only those within the cell. By the forces that set off that motion, the phonons' mean energy is 32 meV, and so the Huang–Rhys factor is 20. That makes the band 0.34 eV wide at half its height in the cold, and 0.46 eV at 300 K. The two states' parabolas cross 7.3 eV up, which is the classical barrier to capture without light. Any error in HSE06's gap passes into these energies. Stiff modes rule the phonons' mean energy, and far softer ones the atoms' motion, so that Huang–Rhys factor can't be trusted. This isn't the light of a transition within Pm's own d or f shells, which wasn't calculated. The hole is taken from its band's edge, though by this method it first traps itself in this crystal, by 0.65 eV, which would lower the zero-phonon line by as much. In our tests in GaN, this method's emission peaks were 0.15 to 0.9 eV too low.", "The spin isn't settled, since with no unpaired electrons the charge of −1 lies only about 0.01 eV higher than with two. The 4f electrons of Pm are held in the core, so any band edge, level or trapping that they would bring is left out.", "With the Fermi level at the valence-band top, the formation energy is 22.42 eV at a charge of −3. By these runs that charge is never stable, and in a larger cell the defect may not keep it.", "Br₂ and Cl₂ are taken as no richer than at 1000 K and 1 bar, and all else is at 0 K. With the Fermi level less than 3.34 eV above the valence-band top its energy is below zero, so it would form until it had pushed the Fermi level back."]}, "run_times": {"this_property": ["Our DFT code, r²SCAN single point, 2 runs (12 atoms): 6 s (3×3×3 k-mesh) and 7 s (5×5×5 k-mesh) on 4 vCPUs.", "Our DFT code, r²SCAN single point with band energies, 3 runs (12 atoms): from 6 s (3×3×3 k-mesh, bands at 3 k-points) to 8 s (4×4×4 k-mesh, bands at 4 k-points) on 4 vCPUs, summing to 22 s.", "Our DFT code, HSE06 single point (12 atoms, 25 k-points): 17 s on 16 vCPUs (Intel Xeon).", "Our DFT code, r²SCAN DFPT Γ-point phonons, permittivity and Born charges with their ground state (12 atoms, 3×3×3 k-mesh, further k-points of its own for the field's response): 21 s on 16 vCPUs (Intel Xeon).", "pydefect, finite-size charge corrections, 27 runs: 2 to 3 s each on 4 vCPUs, summing to 56 s.", "Its runs, timed or not, include those on the perfect crystal, and any on an element, but not those behind its hull of competing phases."]}}